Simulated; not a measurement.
{"formula": "Ru2MnSn", "space_group": "Fm-3m", "property": "magnetocrystalline anisotropy and orbital moments", "method": {"name": "r²SCAN with spin–orbit coupling, in the projected form, by second variation, summed by tetrahedra", "program": "dft", "known_error": "On 20 ferromagnetic metals in our tests, given their measured structures and orders, it had the measured easy direction for 16 and the anisotropy constant within a factor of two for 10, but another order can reverse its sign. r²SCAN has no unique form for spins that can tilt. On 60 random magnets with small cells, in the DFT code but with smearing, older PAW data and coarser k-meshes, the spin–orbit part in its multicollinear form, which we trust less, differed from the projected form's by a median of 21%, and had the other sign for 6. In the projected form, second variation came within 10% of self-consistent runs for 56 of the 58 of those that had both."}, "notes": ["In the calculated order, spins are opposed in half of the Mn–Mn pairs at 4.39 Å and in all at 6.21 Å. The real crystal's pattern can be another.", "The anisotropy is for 0 K, and includes the dipolar energy. We haven't tested the orbital moments against measurements.", "The remaining notes are on the crystal's structure and ground state.", "r²SCAN can give a metal moments that are too large, or that the real one lacks, and can choose the wrong order."], "structure": {"cell": {"a": 6.206}, "sites": [["Ru", "8c", 0.25, 0.25, 0.25], ["Mn", "4a", 0, 0, 0], ["Sn", "4b", 0.5, 0.5, 0.5]], "relaxed_in": "r²SCAN", "starting_structure": "a calculated one from the Materials Cloud three-dimensional crystals database, as copied in the data set Massive Atomic Diversity"}, "values": {"anisotropy_constant_MJ_per_m3": 3.7, "anisotropy_energy_meV_per_magnetic_atom": 1.4, "easy_axis": "[1 1 −1]", "direction_is_clear_of_the_k_point_error": true, "orbital_moments_μB": {"spins along [1 1 −1]": {"Ru": -0.027, "Mn": 0.033}, "spins along [1 −1 0]": {"Ru": -0.005, "Mn": 0.033}}}, "ground_state": {"method": "r²SCAN", "program": "dft", "energy_above_hull_meV_per_atom": 0, "magnetic_order": "antiferromagnetic"}, "notes_on_the_results": {"notes": ["Spin–orbit coupling is added to the collinear state by second variation. In r²SCAN the spin moments within atomic spheres are Ru ±0.09, Mn ±3.64 μB.", "The easy axis is [1 1 −1]. Spins at right angles to it, along [1 −1 0], cost 1.38 meV per magnetic atom more, so K = 3.70 MJ/m³, to within about 0.13 from the k-points and how they are summed. The order has less symmetry than the crystal, and this is for the domain whose spins are reversed by the shortest step along [110] and kept by that along [011].", "In meV per magnetic atom, the energy along [1 −1 0] less that along [1 1 −1] is made of +1.36 from spin–orbit coupling in second variation with smearing, +0.09 from removing the smearing and −0.08 from the dipolar fields between the atoms (without a sample's shape). Half the change in each element's spin–orbit energy is Ru +1.32, Mn −0.01, Sn +0.00. That splits what two elements cause together equally between them, and would add up to the first part if second order were exact.", "Orbital moments are means over a site's atoms, projected on orthogonalised (Löwdin) atomic orbitals, in second variation, and positive where parallel to the atom's spin.", "The dipolar part is summed over the spin density of the run without spin–orbit coupling. It leaves out each atom's field on itself, taking an atom to be all the points that lie nearest to it.", "In its projected form, r²SCAN sees the spin density only along the direction that is being tested, so a tilt of the spins away from that direction has no exchange field.", "The finest k-mesh has 3,136 points. The directions' energies are summed on it by tetrahedra, which have no smearing but converge more slowly with the k-mesh. The density, the spin and orbital moments and the elements' shares have a Gaussian smearing of 0.1 eV. The PAW data and the cutoff, of 528 eV, are the defaults of the DFT code."]}, "run_times": {"this_property": ["r²SCAN single point (8 atoms, 392 k-points, spin-polarised): 19 s on 4 vCPUs (Intel Xeon).", "NumPy and SciPy, dipolar sum over the spin density: 3 s on 4 vCPUs (Intel Xeon).", "r²SCAN single point with force-theorem magnetic anisotropy, continued from the converged state, 2 runs (8 atoms, 392 k-points, spin-polarised): 78 s and 4.4 min (3,136-point k-mesh for the non-self-consistent bands) on 4 vCPUs (Intel Xeon).", "Together these used 24 vCPU-minutes."]}}